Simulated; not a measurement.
{"series": "On HfF₄(100), SiL₄ hands one L to one Hf atom, and leaves with one of the surface's halogen atoms", "what_changes": "the ligand L", "about": "These values are gathered from the members' own records, and the series may have further members that aren't given here. A pair of members is compared in the methods that have both. The methods disagree on it if two put it in opposite orders, each by more than any stated margin, and it's otherwise too close to tell if one is within that margin. Signs are counted likewise. A percentage is null where the mean size is within the margin. Agreement between methods doesn't show that they're right.", "quantities": [{"quantity": "the barrier from the lowest earlier minimum on the surface to the saddle, in eV", "methods_and_checks": ["A model of a step in thermal atomic layer etching. Materials and reagents are varied systematically, so this pair needn't be a known or workable etch. A star marks what is bound to the surface. Each gas is the one written molecule, though some would condense or form dimers, as those of Al and Ga do strongly. Plane-wave PAW DFT on slabs in the DFT code, with no zero-point terms. A learned potential proposed the structures, r²SCAN+rVV10 converged them, and any other method is a single point on those. This sort missed our check against the temperatures at which chlorosilanes begin to exchange Cl for F on fluoride powders, which tests only an order. Over 14 cases, the path's highest point over the free reagent in r²SCAN+rVV10 put 16 of 22 like pairs (73%) in the measured order, where the mark was 75% and chance gives 50%. No other reagent or sort of surface was tested. Si(CH₃)₄, which doesn't react, lay above SiCl₄ on 5 of the 5 fluorides that have both values, where the mark was 5 of 6. No single step's measured barrier was found. RPBE has no dispersion term, so can put a state that dispersion binds, as it does a large adsorbed molecule, far too high. The methods' agreement is therefore also counted without it. A search with twice the effort and another seed led DFT to a highest saddle or a product over 0.1 eV lower in 8 of 28 repeated cases (by up to 1.19 eV), and to another sort of outcome in 3. On bare oxides alone, it found a lower one in 4 of 7. "], "members": [{"member": "Br", "note": "F* + SiBr₄ → Br* + SiFBr₃. Si goes to a terminal F that isn't bonded to that Hf atom. Its own record lists a doubt.", "r²SCAN+rVV10": 0.79, "HSE06-D3(BJ)": 0.85, "rev-vdW-DF2": 0.87, "RPBE": 1.18, "ωB97M-V": 0.82}, {"member": "CH₃", "note": "F* + Si(CH₃)₄ → CH₃* + SiF(CH₃)₃. Si goes to a terminal F of the same Hf atom.", "r²SCAN+rVV10": 1.42, "HSE06-D3(BJ)": 1.48, "rev-vdW-DF2": 1.39, "RPBE": 1.62, "ωB97M-V": 1.37}, {"member": "Cl", "note": "F* + SiCl₄ → Cl* + SiFCl₃. Si goes to a terminal F of the same Hf atom.", "r²SCAN+rVV10": 0.85, "HSE06-D3(BJ)": 0.83, "rev-vdW-DF2": 0.8, "RPBE": 0.8, "ωB97M-V": 0.86}, {"member": "I", "note": "F* + SiI₄ → I* + SiFI₃. Si goes to a terminal F that isn't bonded to that Hf atom. Its own record lists a doubt.", "r²SCAN+rVV10": 0.88, "HSE06-D3(BJ)": 0.96, "rev-vdW-DF2": 0.99, "RPBE": 1.47, "ωB97M-V": 0.89}], "agreement": {"margin": 0.03, "all methods but RPBE": {"on_each_member's_sign": {"agree": 4, "disagree": 0}, "on_each_pair's_order": {"agree": 4, "disagree": 1, "too_close_to_tell": 1}}, "all methods": {"on_each_member's_sign": {"agree": 4, "disagree": 0}, "on_each_pair's_order": {"agree": 4, "disagree": 1, "too_close_to_tell": 1}}, "HSE06-D3(BJ) against r²SCAN+rVV10": {"on_each_member's_sign": {"agree": 4, "disagree": 0}, "on_each_pair's_order": {"agree": 4, "disagree": 0, "too_close_to_tell": 2}, "mean_difference": 0.045, "mean_absolute_difference_as_percent_of_the_mean_size": 5.6, "mean_absolute_difference_in_changes_between_members_as_percent_of_their_mean_size": 15.6}, "rev-vdW-DF2 against r²SCAN+rVV10": {"on_each_member's_sign": {"agree": 4, "disagree": 0}, "on_each_pair's_order": {"agree": 4, "disagree": 1, "too_close_to_tell": 1}, "mean_difference": 0.0275, "mean_absolute_difference_as_percent_of_the_mean_size": 6.9, "mean_absolute_difference_in_changes_between_members_as_percent_of_their_mean_size": 30.7}, "ωB97M-V against r²SCAN+rVV10": {"on_each_member's_sign": {"agree": 4, "disagree": 0}, "on_each_pair's_order": {"agree": 5, "disagree": 0, "too_close_to_tell": 1}, "mean_difference": 0.0, "mean_absolute_difference_as_percent_of_the_mean_size": 2.5, "mean_absolute_difference_in_changes_between_members_as_percent_of_their_mean_size": 12.5}, "RPBE against r²SCAN+rVV10": {"on_each_member's_sign": {"agree": 4, "disagree": 0}, "on_each_pair's_order": {"agree": 4, "disagree": 1, "too_close_to_tell": 1}, "mean_difference": 0.283, "mean_absolute_difference_as_percent_of_the_mean_size": 31.2, "mean_absolute_difference_in_changes_between_members_as_percent_of_their_mean_size": 109.9}}}, {"quantity": "the largest rise on the whole way from the reactants to the products, any desorption included, in eV", "methods_and_checks": ["A model of a step in thermal atomic layer etching. Materials and reagents are varied systematically, so this pair needn't be a known or workable etch. A star marks what is bound to the surface. Each gas is the one written molecule, though some would condense or form dimers, as those of Al and Ga do strongly. Plane-wave PAW DFT on slabs in the DFT code, with no zero-point terms. A learned potential proposed the structures, r²SCAN+rVV10 converged them, and any other method is a single point on those. This sort missed our check against the temperatures at which chlorosilanes begin to exchange Cl for F on fluoride powders, which tests only an order. Over 14 cases, the path's highest point over the free reagent in r²SCAN+rVV10 put 16 of 22 like pairs (73%) in the measured order, where the mark was 75% and chance gives 50%. No other reagent or sort of surface was tested. Si(CH₃)₄, which doesn't react, lay above SiCl₄ on 5 of the 5 fluorides that have both values, where the mark was 5 of 6. No single step's measured barrier was found. RPBE has no dispersion term, so can put a state that dispersion binds, as it does a large adsorbed molecule, far too high. The methods' agreement is therefore also counted without it. A search with twice the effort and another seed led DFT to a highest saddle or a product over 0.1 eV lower in 8 of 28 repeated cases (by up to 1.19 eV), and to another sort of outcome in 3. On bare oxides alone, it found a lower one in 4 of 7. "], "members": [{"member": "Br", "note": "F* + SiBr₄ → Br* + SiFBr₃. Si goes to a terminal F that isn't bonded to that Hf atom. Its path ends far above the lowest product."}, {"member": "CH₃", "note": "F* + Si(CH₃)₄ → CH₃* + SiF(CH₃)₃. Si goes to a terminal F of the same Hf atom.", "r²SCAN+rVV10": 1.42, "HSE06-D3(BJ)": 1.48, "rev-vdW-DF2": 1.39, "RPBE": 2.08, "ωB97M-V": 1.37}, {"member": "Cl", "note": "F* + SiCl₄ → Cl* + SiFCl₃. Si goes to a terminal F of the same Hf atom.", "r²SCAN+rVV10": 0.85, "HSE06-D3(BJ)": 0.83, "rev-vdW-DF2": 0.8, "RPBE": 1.44, "ωB97M-V": 0.86}, {"member": "I", "note": "F* + SiI₄ → I* + SiFI₃. Si goes to a terminal F that isn't bonded to that Hf atom. Its path ends far above the lowest product."}], "agreement": {"margin": 0.03, "all methods but RPBE": {"on_each_member's_sign": {"agree": 2, "disagree": 0}, "on_each_pair's_order": {"agree": 1, "disagree": 0}}, "all methods": {"on_each_member's_sign": {"agree": 2, "disagree": 0}, "on_each_pair's_order": {"agree": 1, "disagree": 0}}, "HSE06-D3(BJ) against r²SCAN+rVV10": {"on_each_member's_sign": {"agree": 2, "disagree": 0}, "on_each_pair's_order": {"agree": 1, "disagree": 0}, "mean_difference": 0.02, "mean_absolute_difference_as_percent_of_the_mean_size": 3.5, "mean_absolute_difference_in_changes_between_members_as_percent_of_their_mean_size": 14.0}, "rev-vdW-DF2 against r²SCAN+rVV10": {"on_each_member's_sign": {"agree": 2, "disagree": 0}, "on_each_pair's_order": {"agree": 1, "disagree": 0}, "mean_difference": -0.04, "mean_absolute_difference_as_percent_of_the_mean_size": 3.5, "mean_absolute_difference_in_changes_between_members_as_percent_of_their_mean_size": 3.5}, "ωB97M-V against r²SCAN+rVV10": {"on_each_member's_sign": {"agree": 2, "disagree": 0}, "on_each_pair's_order": {"agree": 1, "disagree": 0}, "mean_difference": -0.02, "mean_absolute_difference_as_percent_of_the_mean_size": 2.6, "mean_absolute_difference_in_changes_between_members_as_percent_of_their_mean_size": 10.5}, "RPBE against r²SCAN+rVV10": {"on_each_member's_sign": {"agree": 2, "disagree": 0}, "on_each_pair's_order": {"agree": 1, "disagree": 0}, "mean_difference": 0.625, "mean_absolute_difference_as_percent_of_the_mean_size": 55.1, "mean_absolute_difference_in_changes_between_members_as_percent_of_their_mean_size": 12.3}}}, {"quantity": "the saddle's energy from the gas, in eV", "methods_and_checks": ["A model of a step in thermal atomic layer etching. Materials and reagents are varied systematically, so this pair needn't be a known or workable etch. A star marks what is bound to the surface. Each gas is the one written molecule, though some would condense or form dimers, as those of Al and Ga do strongly. Plane-wave PAW DFT on slabs in the DFT code, with no zero-point terms. A learned potential proposed the structures, r²SCAN+rVV10 converged them, and any other method is a single point on those. This sort missed our check against the temperatures at which chlorosilanes begin to exchange Cl for F on fluoride powders, which tests only an order. Over 14 cases, the path's highest point over the free reagent in r²SCAN+rVV10 put 16 of 22 like pairs (73%) in the measured order, where the mark was 75% and chance gives 50%. No other reagent or sort of surface was tested. Si(CH₃)₄, which doesn't react, lay above SiCl₄ on 5 of the 5 fluorides that have both values, where the mark was 5 of 6. No single step's measured barrier was found. RPBE has no dispersion term, so can put a state that dispersion binds, as it does a large adsorbed molecule, far too high. The methods' agreement is therefore also counted without it. A search with twice the effort and another seed led DFT to a highest saddle or a product over 0.1 eV lower in 8 of 28 repeated cases (by up to 1.19 eV), and to another sort of outcome in 3. On bare oxides alone, it found a lower one in 4 of 7. "], "members": [{"member": "Br", "note": "F* + SiBr₄ → Br* + SiFBr₃. Si goes to a terminal F that isn't bonded to that Hf atom. Its own record lists a doubt.", "r²SCAN+rVV10": 0.17, "HSE06-D3(BJ)": 0.23, "rev-vdW-DF2": 0.49, "RPBE": 1.87, "ωB97M-V": 0.18}, {"member": "CH₃", "note": "F* + Si(CH₃)₄ → CH₃* + SiF(CH₃)₃. Si goes to a terminal F of the same Hf atom.", "r²SCAN+rVV10": 0.83, "HSE06-D3(BJ)": 0.91, "rev-vdW-DF2": 1.0, "RPBE": 2.08, "ωB97M-V": 0.79}, {"member": "Cl", "note": "F* + SiCl₄ → Cl* + SiFCl₃. Si goes to a terminal F of the same Hf atom.", "r²SCAN+rVV10": 0.24, "HSE06-D3(BJ)": 0.27, "rev-vdW-DF2": 0.42, "RPBE": 1.44, "ωB97M-V": 0.24}, {"member": "I", "note": "F* + SiI₄ → I* + SiFI₃. Si goes to a terminal F that isn't bonded to that Hf atom. Its own record lists a doubt.", "r²SCAN+rVV10": 0.18, "HSE06-D3(BJ)": 0.17, "rev-vdW-DF2": 0.5, "RPBE": 1.97, "ωB97M-V": 0.16}], "agreement": {"margin": 0.03, "all methods but RPBE": {"on_each_member's_sign": {"agree": 4, "disagree": 0}, "on_each_pair's_order": {"agree": 3, "disagree": 2, "too_close_to_tell": 1}}, "all methods": {"on_each_member's_sign": {"agree": 4, "disagree": 0}, "on_each_pair's_order": {"agree": 3, "disagree": 3}}, "HSE06-D3(BJ) against r²SCAN+rVV10": {"on_each_member's_sign": {"agree": 4, "disagree": 0}, "on_each_pair's_order": {"agree": 5, "disagree": 0, "too_close_to_tell": 1}, "mean_difference": 0.04, "mean_absolute_difference_as_percent_of_the_mean_size": 12.7, "mean_absolute_difference_in_changes_between_members_as_percent_of_their_mean_size": 14.7}, "rev-vdW-DF2 against r²SCAN+rVV10": {"on_each_member's_sign": {"agree": 4, "disagree": 0}, "on_each_pair's_order": {"agree": 3, "disagree": 2, "too_close_to_tell": 1}, "mean_difference": 0.247, "mean_absolute_difference_as_percent_of_the_mean_size": 69.7, "mean_absolute_difference_in_changes_between_members_as_percent_of_their_mean_size": 28.9}, "ωB97M-V against r²SCAN+rVV10": {"on_each_member's_sign": {"agree": 4, "disagree": 0}, "on_each_pair's_order": {"agree": 5, "disagree": 0, "too_close_to_tell": 1}, "mean_difference": -0.0125, "mean_absolute_difference_as_percent_of_the_mean_size": 4.9, "mean_absolute_difference_in_changes_between_members_as_percent_of_their_mean_size": 8.3}, "RPBE against r²SCAN+rVV10": {"on_each_member's_sign": {"agree": 4, "disagree": 0}, "on_each_pair's_order": {"agree": 3, "disagree": 2, "too_close_to_tell": 1}, "mean_difference": 1.49, "mean_absolute_difference_as_percent_of_the_mean_size": 418.3, "mean_absolute_difference_in_changes_between_members_as_percent_of_their_mean_size": 108.8}}}, {"quantity": "the adsorption energy, in eV", "methods_and_checks": ["A model of a step in thermal atomic layer etching. Materials and reagents are varied systematically, so this pair needn't be a known or workable etch. A star marks what is bound to the surface. Each gas is the one written molecule, though some would condense or form dimers, as those of Al and Ga do strongly. Plane-wave PAW DFT on slabs in the DFT code, with no zero-point terms. A learned potential proposed the structures, r²SCAN+rVV10 converged them, and any other method is a single point on those. This sort missed our check against the temperatures at which chlorosilanes begin to exchange Cl for F on fluoride powders, which tests only an order. Over 14 cases, the path's highest point over the free reagent in r²SCAN+rVV10 put 16 of 22 like pairs (73%) in the measured order, where the mark was 75% and chance gives 50%. No other reagent or sort of surface was tested. Si(CH₃)₄, which doesn't react, lay above SiCl₄ on 5 of the 5 fluorides that have both values, where the mark was 5 of 6. No single step's measured barrier was found. RPBE has no dispersion term, so can put a state that dispersion binds, as it does a large adsorbed molecule, far too high. The methods' agreement is therefore also counted without it. A search with twice the effort and another seed led DFT to a highest saddle or a product over 0.1 eV lower in 8 of 28 repeated cases (by up to 1.19 eV), and to another sort of outcome in 3. On bare oxides alone, it found a lower one in 4 of 7. "], "members": [{"member": "Br", "note": "F* + SiBr₄ → Br* + SiFBr₃. Its own record lists a doubt.", "r²SCAN+rVV10": -0.62, "HSE06-D3(BJ)": -0.63, "rev-vdW-DF2": -0.38, "RPBE": 0.69, "ωB97M-V": -0.64}, {"member": "CH₃", "note": "F* + Si(CH₃)₄ → CH₃* + SiF(CH₃)₃.", "r²SCAN+rVV10": -0.59, "HSE06-D3(BJ)": -0.57, "rev-vdW-DF2": -0.39, "RPBE": 0.46, "ωB97M-V": -0.58}, {"member": "Cl", "note": "F* + SiCl₄ → Cl* + SiFCl₃.", "r²SCAN+rVV10": -0.6, "HSE06-D3(BJ)": -0.57, "rev-vdW-DF2": -0.38, "RPBE": 0.64, "ωB97M-V": -0.62}, {"member": "I", "note": "F* + SiI₄ → I* + SiFI₃. Its own record lists a doubt.", "r²SCAN+rVV10": -0.7, "HSE06-D3(BJ)": -0.79, "rev-vdW-DF2": -0.49, "RPBE": 0.5, "ωB97M-V": -0.73}], "agreement": {"margin": 0.03, "all methods but RPBE": {"on_each_member's_sign": {"agree": 4, "disagree": 0}, "on_each_pair's_order": {"agree": 3, "disagree": 0, "too_close_to_tell": 3}}, "all methods": {"on_each_member's_sign": {"agree": 0, "disagree": 4}, "on_each_pair's_order": {"agree": 2, "disagree": 4}}, "HSE06-D3(BJ) against r²SCAN+rVV10": {"on_each_member's_sign": {"agree": 4, "disagree": 0}, "on_each_pair's_order": {"agree": 3, "disagree": 0, "too_close_to_tell": 3}, "mean_difference": -0.0125, "mean_absolute_difference_as_percent_of_the_mean_size": 6.0, "mean_absolute_difference_in_changes_between_members_as_percent_of_their_mean_size": 111.4}, "rev-vdW-DF2 against r²SCAN+rVV10": {"on_each_member's_sign": {"agree": 4, "disagree": 0}, "on_each_pair's_order": {"agree": 3, "disagree": 0, "too_close_to_tell": 3}, "mean_difference": 0.217, "mean_absolute_difference_as_percent_of_the_mean_size": 34.7, "mean_absolute_difference_in_changes_between_members_as_percent_of_their_mean_size": 37.1}, "ωB97M-V against r²SCAN+rVV10": {"on_each_member's_sign": {"agree": 4, "disagree": 0}, "on_each_pair's_order": {"agree": 3, "disagree": 0, "too_close_to_tell": 3}, "mean_difference": -0.015, "mean_absolute_difference_as_percent_of_the_mean_size": 3.2, "mean_absolute_difference_in_changes_between_members_as_percent_of_their_mean_size": 34.3}, "RPBE against r²SCAN+rVV10": {"on_each_member's_sign": {"agree": 0, "disagree": 4}, "on_each_pair's_order": {"agree": 2, "disagree": 1, "too_close_to_tell": 3}, "mean_difference": 1.2, "mean_absolute_difference_as_percent_of_the_mean_size": 191.2, "mean_absolute_difference_in_changes_between_members_as_percent_of_their_mean_size": 234.3}}}, {"quantity": "the reaction energy, in eV", "methods_and_checks": ["A model of a step in thermal atomic layer etching. Materials and reagents are varied systematically, so this pair needn't be a known or workable etch. A star marks what is bound to the surface. Each gas is the one written molecule, though some would condense or form dimers, as those of Al and Ga do strongly. Plane-wave PAW DFT on slabs in the DFT code, with no zero-point terms. A learned potential proposed the structures, r²SCAN+rVV10 converged them, and any other method is a single point on those. This sort missed our check against the temperatures at which chlorosilanes begin to exchange Cl for F on fluoride powders, which tests only an order. Over 14 cases, the path's highest point over the free reagent in r²SCAN+rVV10 put 16 of 22 like pairs (73%) in the measured order, where the mark was 75% and chance gives 50%. No other reagent or sort of surface was tested. Si(CH₃)₄, which doesn't react, lay above SiCl₄ on 5 of the 5 fluorides that have both values, where the mark was 5 of 6. No single step's measured barrier was found. RPBE has no dispersion term, so can put a state that dispersion binds, as it does a large adsorbed molecule, far too high. The methods' agreement is therefore also counted without it. A search with twice the effort and another seed led DFT to a highest saddle or a product over 0.1 eV lower in 8 of 28 repeated cases (by up to 1.19 eV), and to another sort of outcome in 3. On bare oxides alone, it found a lower one in 4 of 7. "], "members": [{"member": "Br", "note": "F* + SiBr₄ → Br* + SiFBr₃. The surface after is in the lowest form that was found with the ligand on that atom, and not the path's own. Its own record lists a doubt.", "r²SCAN+rVV10": -0.31, "rev-vdW-DF2": -0.21, "RPBE": -0.06, "HSE06-D3(BJ)": -0.28, "ωB97M-V": -0.3}, {"member": "CH₃", "note": "F* + Si(CH₃)₄ → CH₃* + SiF(CH₃)₃.", "r²SCAN+rVV10": 0.65, "HSE06-D3(BJ)": 0.63, "rev-vdW-DF2": 0.71, "RPBE": 0.8, "ωB97M-V": 0.61}, {"member": "Cl", "note": "F* + SiCl₄ → Cl* + SiFCl₃.", "r²SCAN+rVV10": -0.3, "HSE06-D3(BJ)": -0.29, "rev-vdW-DF2": -0.23, "RPBE": -0.1, "ωB97M-V": -0.3}, {"member": "I", "note": "F* + SiI₄ → I* + SiFI₃. The surface after is in the lowest form that was found with the ligand on that atom, and not the path's own. Its own record lists a doubt.", "r²SCAN+rVV10": -0.18, "rev-vdW-DF2": -0.08, "RPBE": 0.11, "HSE06-D3(BJ)": -0.15, "ωB97M-V": -0.19}], "agreement": {"margin": 0.03, "all methods but RPBE": {"on_each_member's_sign": {"agree": 4, "disagree": 0}, "on_each_pair's_order": {"agree": 5, "disagree": 0, "too_close_to_tell": 1}}, "all methods": {"on_each_member's_sign": {"agree": 3, "disagree": 1}, "on_each_pair's_order": {"agree": 5, "disagree": 0, "too_close_to_tell": 1}}, "rev-vdW-DF2 against r²SCAN+rVV10": {"on_each_member's_sign": {"agree": 4, "disagree": 0}, "on_each_pair's_order": {"agree": 5, "disagree": 0, "too_close_to_tell": 1}, "mean_difference": 0.0825, "mean_absolute_difference_as_percent_of_the_mean_size": 22.9, "mean_absolute_difference_in_changes_between_members_as_percent_of_their_mean_size": 5.0}, "HSE06-D3(BJ) against r²SCAN+rVV10": {"on_each_member's_sign": {"agree": 4, "disagree": 0}, "on_each_pair's_order": {"agree": 5, "disagree": 0, "too_close_to_tell": 1}, "mean_difference": 0.0125, "mean_absolute_difference_as_percent_of_the_mean_size": 6.2, "mean_absolute_difference_in_changes_between_members_as_percent_of_their_mean_size": 5.7}, "ωB97M-V against r²SCAN+rVV10": {"on_each_member's_sign": {"agree": 4, "disagree": 0}, "on_each_pair's_order": {"agree": 5, "disagree": 0, "too_close_to_tell": 1}, "mean_difference": -0.01, "mean_absolute_difference_as_percent_of_the_mean_size": 4.2, "mean_absolute_difference_in_changes_between_members_as_percent_of_their_mean_size": 5.3}, "RPBE against r²SCAN+rVV10": {"on_each_member's_sign": {"agree": 3, "disagree": 1}, "on_each_pair's_order": {"agree": 5, "disagree": 0, "too_close_to_tell": 1}, "mean_difference": 0.223, "mean_absolute_difference_as_percent_of_the_mean_size": 61.8, "mean_absolute_difference_in_changes_between_members_as_percent_of_their_mean_size": 15.7}}}]}